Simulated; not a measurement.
{"formula": "YPd2Al", "space_group": "P6_3/mmc", "property": "surface energy and work function", "of": {"face": "(1 0 -1 1)", "termination": "half a plane of Al, with Y at 0.29 Å beneath it as cut"}, "method": {"name": "r²SCAN on a slab", "program": "dft", "known_error": "In our r²SCAN tests, work functions were 0.2 eV too low on average and up to 0.7 (37 faces of 16 crystals), and five elements' mean surface energies within 21% of measurement; compounds' are untested."}, "notes": ["The surface stress is rough: in our test on one face of a metal, it went from 0.8 to 1.9 N/m with the mesh and the thickness.", "The cut leaves half of one plane on each side, and a face that ends in a whole plane can have very different values.", "The slab is bare and stoichiometric. A learned potential (PET-OMat) chose its cut and starting positions, from which r²SCAN relaxed it. A reconstruction may have been missed, and no other thickness was tried."], "caution": "The crystal's structure or ground state is in some doubt; see the notes after the results.", "values": {"surface_energy_J_per_m2": 1.55, "work_function_eV": 3.28, "tensile_surface_stress_averaged_over_directions_N_per_m": 0.8, "outer_atoms_move_out_from_slab_middle_A": {"Al": -0.28}}, "structure": {"cell": {"a": 4.345, "c": 9.15}, "sites": [["Y", "2c", "1/3", "2/3", 0.25], ["Pd", "4f", "1/3", "2/3", 0.5777], ["Al", "2a", 0, 0, 0]], "relaxed_in": "r²SCAN", "starting_structure": "a calculated one from the Materials Project", "slab": {"atoms": 48, "thickness_A": 10.4, "surface_cell": {"a": 4.35, "b": 19.79, "gamma": 90.0}}}, "ground_state": {"method": "r²SCAN", "program": "dft", "energy_above_hull_meV_per_atom": 0, "magnetic_order": "none"}, "notes_on_the_results": {"notes": ["The cut breaks 16.3 Y–Al (3.40 Å), 14.0 Y–Pd (2.96 to 3.00 Å), 11.6 Pd–Al (2.61 Å) and 7.0 Pd–Pd (2.88 Å) bonds per nm², for the two new faces together.", "Another cut of this face gives 1.56 J/m², as the mean of its two sides.", "The remaining notes are on the crystal's structure and ground state.", "Learned potentials relaxed some other structures of this formula and put them higher, and DFT didn't calculate them, so one may still be lower."]}, "run_times": {"this_property": ["The learned potential PET-OMat, first guess at the structure, which DFT may not use (8 atoms): 7 s on 4 vCPUs (Intel Xeon).", "The learned potential PET-OMat, screening and relaxations of candidate slabs, 3 runs (at most 112 atoms): from 41 s (1 face) to 3.4 min (13 faces) on 16 vCPUs (AMD EPYC), summing to 4.8 min.", "r²SCAN relaxation in a fixed cell, 5 runs (cell with vacuum): from 19 s (16 atoms, 81 k-points, 5 steps) to 74 s (48 atoms, 18 k-points, 6 steps) on 16 vCPUs (AMD EPYC), summing to 3.6 min.", "r²SCAN single point, 6 runs: from 19 s (16 atoms, 169 k-points, cell with vacuum) to 77 s (24 atoms, 78 k-points, cell with vacuum) on 16 vCPUs (AMD EPYC), summing to 4.9 min.", "r²SCAN single point, 3 runs (8 atoms): from 21 s (1,352 k-points) to 2.3 min (1,482 k-points) on 4 vCPUs (AMD EPYC), summing to 3.7 min.", "Together these used 3.8 vCPU-hours.", "These runs were for 5 cuts of its faces together."]}}